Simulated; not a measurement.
{"formula": "Y4GeTeS2", "space_group": "P2/m", "property": "relaxed structure and formation energy", "method": {"name": "r²SCAN", "program": "dft", "known_error": "On compounds other than oxides and halides in our tests, it missed measured formation enthalpies by 0.06 eV per atom and volumes by 1.6% on average. Its competing phases and elements may have used any of our builds. Put on one zero, their energies agreed within 0.13 meV per atom in nine of ten, but about one magnetic run in fifty ended in another state."}, "notes": ["A learned potential took the relaxation's first steps, and DFT finished it. No distortion of lower symmetry was looked for, except any that an order of spins or orbitals brings, so the crystal may be unstable against one.", "The values with spin–orbit coupling rest on a further run, with no atom moved. All the others leave it out.", "The hull is built from a list of measured and predicted phases of these elements, in the same method. Most of those were relaxed by a learned potential and then loosely by DFT, which in a few left the potential's cell as it was.", "In our tests the cohesive energies of 22 transition metals missed by 0.4 eV per atom on average, and a compound carries its elements' errors in proportion.", "The states at the Fermi level are averaged over about 0.1 eV.", "A label such as Y1 counts that element's sites, in the structure's order.", "The formation energy is relative to hcp Y (ferromagnetic in r²SCAN, unlike the real metal; the moments lower that metal by about 40 meV per Y atom), diamond Ge, trigonal Te and orthorhombic S₈.", "Our list of phases has no other structure of this formula, so none was compared."], "structure": {"cell": {"a": 7.039, "b": 4.083, "c": 7.179, "beta": 109.34}, "sites": [["Y", "2m", 0.2704, 0, 0.7778], ["Y", "2n", 0.2553, 0.5, 0.2352], ["Ge", "1a", 0, 0, 0], ["Te", "1f", 0, 0.5, 0.5], ["S", "1e", 0.5, 0.5, 0], ["S", "1g", 0.5, 0, 0.5]], "relaxed_in": "r²SCAN", "before_relaxation": {"source": "a calculated one from the Alexandria database", "space_group": "P2/m", "cell": {"a": 7.053, "b": 4.089, "c": 7.197, "beta": 109.33}, "sites": [["Y", "2m", 0.272, 0, 0.7787], ["Y", "2n", 0.2567, 0.5, 0.2363], ["Ge", "1a", 0, 0, 0], ["Te", "1f", 0, 0.5, 0.5], ["S", "1e", 0.5, 0.5, 0], ["S", "1g", 0.5, 0, 0.5]]}}, "values": {"formation_energy_eV_per_atom": -1.812, "energy_above_hull_meV_per_atom": 58, "cohesive_energy_eV_per_atom": 5.38, "band_gap_eV": 0.0, "states_at_fermi_level_per_eV_per_atom": 0.32, "unenhanced_sommerfeld_coefficient_mJ_per_K2_per_mol_of_atoms": 0.74, "density_g_per_cm3": 5.29, "volume_Å3_per_atom": 24.33, "magnetic_order": "none", "formation_energy_with_spin_orbit_eV_per_atom": -1.81, "band_gap_with_spin_orbit_eV": 0.0, "states_at_fermi_level_with_spin_orbit_per_eV_per_atom": 0.32, "dimensions_of_bonding": 3, "is_polar": false, "nearest_neighbours_Å": {"Y–S": 2.76, "Y–Ge": 2.86, "Y–Te": 3.02}, "neighbours": {"Y1": "3 S (2 at 2.76 and 1 at 2.95 Å), 1 Ge at 2.86 Å and 2 Te at 3.04 Å", "Y2": "3 S (1 at 2.78 and 2 at 2.93 Å), 2 Ge at 2.87 Å and 1 Te at 3.02 Å [YS₃Te, with angles of 86, 88, 93 and 178°]", "Ge": "6 Y (2 at 2.86 and 4 at 2.87 Å) [octahedron, angles 86 to 94°]", "Te": "6 Y (2 at 3.02 and 4 at 3.04 Å)", "S1": "6 Y (4 at 2.76 and 2 at 2.78 Å)", "S2": "6 Y (4 at 2.93 and 2 at 2.95 Å)"}, "shortest_distances_of_other_pairs_Å": {"Y–Y": 3.71}, "lowest_mixture_of_other_formulas": [{"formula": "Y4GeS3", "space_group": "I4/mmm", "share_of_atoms": 0.6, "formation_energy_eV_per_atom": -2.038, "structure_is_by_analogy": true}, {"formula": "Y3GeTe2", "space_group": "C2/m", "share_of_atoms": 0.3, "formation_energy_eV_per_atom": -1.51, "structure_is_by_analogy": true}, {"formula": "Y2TeS", "space_group": "P6_3/mmc", "share_of_atoms": 0.1, "formation_energy_eV_per_atom": -1.946, "structure_is_by_analogy": true}], "energy_above_that_mixture_meV_per_atom": 58}, "notes_on_the_results": {"notes": ["Through its 2 Te and 3 S, Y1 shares edges with 8 Y, and corners with 9 Y (Y–S/Te–Y 88 to 180°). Through its 1 Te and 3 S, Y2 shares edges with 5 Y, and corners with 10 Y (Y–S/Te–Y 88 to 180°). That count leaves out Ge.", "No lower state came from starting with parallel or opposed spins."]}, "run_times": {"relaxation_and_ground_state": ["The learned potential PET-MAD, first guess at the structure, which DFT may not use (8 atoms): 12 s on 4 vCPUs (AMD EPYC).", "r²SCAN single point, 8 runs (8 atoms): from 11 s (180 k-points, light settings) to 29 s (168 k-points, spin-polarised, light settings) on 4 vCPUs (AMD EPYC), summing to 2.4 min.", "r²SCAN single point, 5 runs: from 10 s (8 atoms, 432 k-points) to 13 s (16 atoms, 84 k-points, spin-polarised, light settings) on 16 vCPUs, summing to 59 s.", "r²SCAN relaxation (8 atoms, 224 k-points, 4 steps): 8 s on 16 vCPUs (AMD EPYC).", "r²SCAN single point with band energies (8 atoms, 240 k-points, bands at 324 k-points): 11 s on 16 vCPUs (AMD EPYC).", "r²SCAN single point with density of states (8 atoms, 96 k-points, 768-point k-mesh for the density of states): 9 s on 16 vCPUs (AMD EPYC).", "r²SCAN+SOC single point with density of states (8 atoms, 96 k-points, 768-point k-mesh for the density of states): 25 s on 16 vCPUs (Intel Xeon).", "Together these used 40 vCPU-minutes."]}}